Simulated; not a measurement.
{"formula": "Mg2CdZnSe4", "space_group": "I-42m", "property": "point defect", "of": {"defect": "Cd vacancy"}, "method": {"name": "HSE06 supercell at one k-point, with the atoms held where r²SCAN+rVV10 left them after a search in PBEsol, and corrected for its size", "program": "VASP 6.6.1, with our DFT code for the band gap and the permittivities, and pydefect 0.10.1 for the correction", "known_error": "This sort of defect wasn't checked systematically, but donors' levels deeper than 0.1 eV were 0.3 eV from measured ones on average, and anion vacancies' 0.5 eV; it binds localised holes less deeply than our study in r²SCAN, by up to 2 eV in the widest gaps."}, "notes": ["Charges from +4 to −2 were calculated, in a supercell of 48 atoms whose images lie 11.0 Å apart. There, at one mean-value k-point, away from Γ, VASP relaxed 36 defect structures with PBEsol, and then, with r²SCAN+rVV10, the best at each charge that the defect held. A relaxation stops, often at its first step in the second functional, once it is predicted to gain under 4 meV more in the first or 8 meV in the second, and that gain is counted. One that runs out of steps may have up to 50 meV left. The size correction (after Kumagai and Oba) uses a static permittivity of 7.9 to 8.1 by axis.", "The remaining notes are on the crystal's structure and ground state.", "The gap in r²SCAN+rVV10 is typically 20 to 30% too narrow, by our tests."], "caution": "Some of these results are doubtful; see the notes after them.", "structure": {"cell": {"a": 5.918, "c": 11.706}, "sites": [["Mg", "4d", 0, 0.5, 0.25], ["Cd", "2a", 0, 0, 0], ["Zn", "2b", 0, 0, 0.5], ["Se", "8i", 0.2359, 0.2359, 0.3755]], "relaxed_in": "r²SCAN+rVV10", "starting_structure": "a calculated one from the Alexandria database"}, "values": {"host_band_gap_eV": 2.71, "stable_charges": [2, 0, -1, -2], "further_charges_may_be_stable": true, "transition_levels": [{"charges": "+2/0", "above_valence_band_eV": 0.82, "below_conduction_band_eV": 1.9}, {"charges": "0/-1", "above_valence_band_eV": 1.04, "below_conduction_band_eV": 1.68}, {"charges": "-1/-2", "above_valence_band_eV": 1.21, "below_conduction_band_eV": 1.51}]}, "ground_state": {"method": "r²SCAN+rVV10", "program": "our DFT code", "energy_above_hull_meV_per_atom": 20, "magnetic_order": "none"}, "notes_on_the_results": {"notes": ["VASP then ran HSE06 on five of the defect's structures and on the perfect cell, with the atoms held. Those are the states that were stable in r²SCAN or might become so, and the hybrid hasn't tested any other charge. The valence-band top is the perfect cell's highest level, moved by r²SCAN's step from its k-point to the true top, and the gap of 2.7 eV is HSE06's by our DFT code.", "As the Fermi level rises through the gap, the defect's charge goes from +2 to 0, then −1, then −2. (+2/0) lies 0.82 eV above the valence-band top and 1.90 eV below the conduction-band bottom. It takes more than one electron at once, and there the charge +1 lies at most 0.82 eV higher (which is what a free hole adds to the charge of 0), so the size of any negative U isn't known. (0/−1) lies 1.04 eV above the valence-band top and 1.68 eV below the conduction-band bottom. (−1/−2) lies 1.21 eV above the valence-band top and 1.51 eV below the conduction-band bottom.", "Counting from the valence-band top, the study from r²SCAN+rVV10's energies, in the same gap, has (+2/−1) unsettled at 0.61 eV; (−1/−2) at 1.63 eV. That study's energy at a charge of −1 isn't plain r²SCAN's, whose self-interaction tends to spread a carrier. The trapped hole's energy is taken from its orbital, as calculated in the same structure without that carrier.", "At a charge of −2, its 4 nearest Se (at first 2.65 Å away) move about 0.2 Å inwards. At a charge of −1, with one unpaired electron and 68% of the atoms' spin on one Se, its 4 nearest Se (at first 2.65 Å away) move by up to 0.2 Å outwards and 0.2 Å inwards. At a charge of 0, one Se atom nearby moves 1.0 Å towards the site, and then has 1 Se at 2.42 Å and 2 Mg at 2.59 to 2.61 Å, while one other Se atom moves 1.0 Å towards the site. At a charge of +2, one Se atom nearby moves 3.3 Å, into the empty site, and then has 3 Se at 2.48 to 2.64 Å.", "With self-interaction taken out, the study in r²SCAN traps a hole 1.63 eV from the valence-band top, at a charge of −1. Methods can differ by half an eV or more on such a carrier, even on one structure.", "At a charge of 0 at least one starting structure didn't settle, or rearranged the whole cell, and is left out. At a charge of 0 or above, the vacancy's holes can bond the anions around it in many ways. So further starting structures brought those anions together, or moved one towards the empty site. The most promising new structures, if any, were also relaxed in r²SCAN+rVV10, and count where it finds them clearly lower. A still lower one isn't ruled out.", "At a charge of +2 it has in effect become Se on Cd's site beside a vacancy of Se. No barrier to that change was calculated, so a plain vacancy may persist, with other levels. Only the nearest neighbours are listed, so longer bonds may be left out.", "The charge −1 is stable by only 0.08 eV, which is within this method's error, so it may not be stable at all. HSE06 often makes so wide a gap too narrow, by a few tenths of an eV or, in the widest, by over 2 eV, so levels may lie further from one edge or both than is given, and one just inside the true gap may be missed."]}, "run_times": {"this_property": ["Our DFT code, r²SCAN single point, 2 runs (8 atoms): 6 s (75 k-points) and 11 s (200 k-points) on 4 vCPUs.", "Our DFT code, r²SCAN single point with band energies, 3 runs (8 atoms): from 5 s (75 k-points, bands at 3 k-points) to 17 s (75 k-points, bands at 49 k-points) on 4 vCPUs, summing to 30 s.", "Our DFT code, HSE06 single point (8 atoms, 75 k-points): 55 s on 16 vCPUs (AMD EPYC).", "Our DFT code, r²SCAN DFPT Γ-point phonons, permittivity and Born charges with their ground state (8 atoms, 75 k-points, further k-points of its own for the field's response): 23 s on 16 vCPUs (AMD EPYC).", "pydefect, finite-size charge corrections, 47 runs: 2 to 4 s each on 4 vCPUs, summing to 1.7 min.", "Its runs, timed or not, include those on the perfect crystal, and the semilocal search for the defect's structures."]}}